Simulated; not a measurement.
{"formula": "Li2CaThS4", "space_group": "P2/m", "property": "effective masses", "method": {"name": "r²SCAN without spin–orbit coupling or phonons, as the bare bands' conductivity masses, averaged over each edge's carriers at 300 K", "program": "The DFT code and BoltzTraP2 26.3.1", "known_error": "We have no test on the bands of thorium, whose masses depend strongly on the functional."}, "notes": ["A carrier's mass is the harmonic mean over directions.", "The distance to the next band is the least at one k-point, among the states within 0.1 eV of the edge.", "In reality an actinide's 5f bands are much changed by spin–orbit coupling and by correlation, which are left out, so the figures for any edge that is made of them are only a rough guide.", "Coordinates of k are in the reciprocal axes of the conventional cell.", "The remaining notes are on the crystal's structure and ground state.", "The gap in r²SCAN is typically 20 to 30% too narrow, by our tests."], "values": {"electron_mass_mₑ": 0.79, "electron_masses_by_direction_mₑ": {"at 2° from [101]": 0.52, "along b": 0.66, "along [10−1]": 2.6}, "electron_density_of_states_mass_mₑ": 0.92, "effective_density_of_conduction_states_at_300_K_per_cm3": 2.2e+19, "conduction_bottom_at": "Γ", "distance_to_the_next_conduction_band_eV": 0.97, "hole_mass_mₑ": 1.4, "hole_masses_by_direction_mₑ": {"at 18° from the normal to the bc plane": 0.67, "along b": 3.2, "at 18° from c": 3.5}, "hole_density_of_states_mass_mₑ": 3.6, "effective_density_of_valence_states_at_300_K_per_cm3": 1.7e+20, "valence_top_at": "near k = (0.03, 0.1, −0.03)", "distance_to_the_next_valence_band_eV": 0.19}, "structure": {"cell": {"a": 6.562, "b": 4.075, "c": 6.904, "beta": 109.43}, "sites": [["Li", "1a", 0, 0, 0], ["Li", "1f", 0, 0.5, 0.5], ["Ca", "1e", 0.5, 0.5, 0], ["Th", "1g", 0.5, 0, 0.5], ["S", "2m", 0.2488, 0, 0.7477], ["S", "2n", 0.2454, 0.5, 0.2574]], "relaxed_in": "r²SCAN", "starting_structure": "a calculated one from the Alexandria database"}, "ground_state": {"method": "r²SCAN", "program": "dft", "energy_above_hull_meV_per_atom": 44, "magnetic_order": "none"}, "run_times": {"this_property": ["r²SCAN single point with band energies, 2 runs (8 atoms, 54 k-points): 8 s (bands at 1 k-point) and 12 s (bands at 93 k-points) on 4 vCPUs (Intel Xeon).", "r²SCAN single point with band energies, 4 runs (8 atoms, 54 k-points): from 5 s (bands at 282 k-points) to 14 s (bands at 320 k-points) on 16 vCPUs (Intel Xeon), summing to 35 s.", "BoltzTraP2, band interpolation and Boltzmann transport (8 atoms, 5 bands, 617 irreducible k-points): 10 s on 4 vCPUs (AMD EPYC).", "Together these used 11 vCPU-minutes."]}}